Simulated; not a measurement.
{"material": "amorphous SiO₂/largely crystalline HfO₂ with an oxide layer of Y, at 10.9×10¹⁴ cations/cm²", "family": "thinner and thicker dipole layers between amorphous silica and largely crystalline hafnia", "design": {"dopant": "Y", "codopant": null, "share": 50, "cations": 12}, "added_cations_1e14_per_cm2": {"Y": 10.88}, "method": "Learned potentials made this structure. NEP89 quenched the two films, and PET-MAD relaxed them, and then, with every mass set to 25 u, melted the middle of the stack at 5000 K, held it at 3200 K for 4.5 ps, cooled it to 1400 K in 9 ps and then to 100 K, and relaxed it. r²SCAN at 500 eV (PAW, Γ point, dipole correction) then relaxed it for up to 12 steps, towards 0.12 eV/Å. Atoms tagged 0 stayed where the potentials put them, and those tagged 2 moved as one body. The undoped stacks' and crystalline oxides' values were calculated beforehand in the DFT code, with the same PAW files. A threshold shift is the vacuum step of a blank, which is the same stack with a layer of HfO₂, less this stack's. The blank's layer has as many cations as this one. What HSE06 adds to the blank is taken from a blank with eight. No cell was tested for whether bonds still join the silica to the hafnia.", "check_against_measurements": "At this dose the method failed its check. With La, Al and Y, mean shifts from the blank were 0.37 V off, where predicting no shift gives 0.29, though the three came out in the measured order. From the stack with no layer, which wasn't the check's zero, they were 0.20 V off. The measured values were interpolated or scaled from other doses, and the other elements and quantities are unchecked at this one. Measured with Y alone, in other stacks: −0.14 V for 0.1 nm of its oxide, and −0.22 V for 0.7 nm (Zheng et al., IEEE Transactions on Electron Devices, 2022).", "limits": "There is no silicon channel, gate metal or fixed charge, and the layer was put at the interface by hand. The potentials have no explicit long-range electrostatics. PET-MAD's energies favour large dipoles more than r²SCAN's do, so it probably exaggerates differences between layers. The slab's free faces can set its gap. The melt's height is fixed by an assumed volume for each oxide, which the added thickness mostly repeats.", "note": "This is one small glass. Its step scatters from glass to glass by 0.6 to 1.2 V, depending on the layer, so only the mean of many is a prediction. A state's shares are as the DFT code divides it among the atoms, and another division would give other shares.", "zero_of_the_shifts": "The blank only adds HfO₂ to HfO₂, which should shift nothing, yet its vacuum step lies 0.41 ± 0.05 V from that of the stack with no layer, for an unknown cause. So the zero of these shifts is unsure by about that much, and those from the blank were mostly more negative than the measured ones.", "threshold_shift_of_all_cells_V": {"mean": -0.667, "standard_error": 0.079, "cells": 128, "mean_from_the_stack_with_no_layer": -0.257}, "r2SCAN": {"vacuum_step_hafnia_less_silica_eV": -1.959, "slab_gap_eV": 3.674, "highest_filled_state_shares": {"O": 0.95, "Si": 0.04, "Hf": 0.0, "Y": 0.01}, "lowest_empty_state_shares": {"O": 0.41, "Si": 0.0, "Hf": 0.55, "Y": 0.04}, "threshold_shift_V": 0.081, "largest_force_left_eV_per_angstrom": 0.111, "dopants": {"Y": {"effective_coordination_number": 5.6, "oxygen_bond_angstrom": 2.283, "share_of_its_oxygens_on_Si": 0.43, "share_of_its_oxygens_on_Hf": 0.59}}, "Si_O_Si_bridges": 38, "oxygens_on_one_Si": 20, "O_O_bonds": 0}, "structure_from_the_learned_potentials": {"cell_angstrom": [10.5, 10.5, 31.0], "elements": "O O O O O O Si O O O O Si O Si O O O O O O Si Si O O O Si O O Si Si O O Si O O O Si Si O O O Si O Si O Si O O O O O Si Si Si O O Si Si O Si O Si O Si O O O Si O O O Si O O O Hf O O O Hf Hf Hf O O O Hf Hf O O O O O O O O O O O Hf O O Hf O Hf O Hf O O Hf Hf O O Hf O O Hf Hf Hf O O O O O Hf Hf Hf O O O O O O Hf O O O Hf Hf O O Hf Hf O O O O O Y Y O Y O Y Y O Y Y O O Y O O Y Y Y O Y O O O O O O O", "tags": "100011010110110101000100011010111101001101001011100110001101101100100010121122221211212212122221111112212112212121122112222121111212211211122212111111111111111111111111111111", "positions_angstrom": [[0.239, 8.469, 15.109], [0.661, 9.747, 8.368], [6.392, 0.08, 6.104], [7.056, 6.276, 7.993], [9.097, 1.409, 12.242], [6.43, 4.547, 9.832], [3.548, 4.322, 8.615], [2.583, 9.462, 15.847], [1.014, 5.761, 5.746], [2.099, 8.08, 9.489], [3.909, 7.604, 12.917], [2.032, 4.522, 6.045], [6.476, 8.287, 13.435], [6.695, 9.348, 10.161], [0.21, 8.219, 6.25], [8.668, 2.058, 9.653], [8.786, 9.761, 7.093], [3.024, 5.658, 9.482], [6.623, 9.384, 8.518], [3.448, 2.837, 9.263], [7.683, 5.137, 8.924], [5.108, 8.736, 12.664], [4.848, 4.446, 7.646], [6.923, 8.059, 6.168], [3.56, 4.6, 5.393], [1.548, 6.548, 9.304], [7.108, 2.829, 11.702], [0.083, 6.417, 8.157], [1.78, 9.703, 9.534], [8.781, 2.547, 8.118], [7.763, 8.239, 10.485], [4.886, 3.515, 14.43], [3.53, 6.512, 14.048], [3.064, 5.075, 13.429], [0.452, 0.403, 5.99], [4.721, 3.857, 11.779], [10.4, 6.648, 6.547], [6.131, 1.59, 6.671], [2.839, 2.394, 13.008], [9.752, 5.46, 12.558], [1.228, 3.154, 5.596], [3.851, 3.658, 13.133], [7.602, 1.926, 7.23], [0.953, 1.858, 6.557], [0.744, 6.128, 10.623], [5.069, 4.354, 6.039], [8.751, 5.458, 10.18], [5.321, 8.998, 11.062], [0.193, 3.538, 10.958], [2.431, 1.623, 7.166], [10.278, 2.245, 7.611], [10.072, 9.565, 13.988], [7.992, 1.617, 11.059], [3.51, 1.493, 8.358], [5.62, 2.829, 5.719], [5.017, 1.381, 7.824], [10.131, 5.023, 11.028], [6.274, 4.196, 11.418], [8.871, 6.285, 6.061], [0.808, 2.648, 16.133], [1.27, 10.383, 10.889], [7.275, 6.494, 6.402], [6.762, 5.363, 12.432], [1.681, 8.172, 15.872], [2.263, 4.556, 7.657], [8.531, 4.134, 7.986], [7.079, 0.338, 10.743], [10.399, 9.663, 6.923], [6.222, 5.468, 5.647], [3.064, 0.186, 9.168], [2.184, 6.892, 14.943], [7.186, 9.444, 6.983], [4.617, 0.9, 15.874], [4.027, 10.186, 25.595], [4.282, 8.837, 21.413], [6.286, 9.018, 18.641], [9.264, 2.539, 23.593], [7.524, 7.746, 25.549], [7.529, 10.188, 25.598], [5.775, 3.787, 25.177], [5.75, 7.274, 21.366], [7.526, 1.128, 24.072], [7.298, 10.416, 17.602], [1.691, 4.419, 19.833], [4.025, 2.493, 25.545], [8.922, 7.898, 16.239], [4.03, 6.373, 24.072], [9.276, 0.009, 23.784], [6.437, 4.611, 16.808], [4.024, 4.936, 25.603], [0.403, 1.361, 21.835], [2.27, 2.533, 23.592], [0.53, 4.932, 25.607], [9.272, 7.787, 23.592], [5.778, 0.01, 23.78], [7.573, 0.94, 21.836], [9.909, 1.838, 16.593], [9.505, 7.822, 20.177], [9.112, 2.127, 21.1], [6.898, 8.996, 20.849], [9.82, 9.283, 17.579], [5.779, 9.038, 25.17], [5.772, 2.536, 23.589], [2.351, 7.538, 21.513], [7.525, 4.937, 25.607], [9.036, 0.654, 18.041], [9.758, 5.364, 19.124], [0.52, 2.49, 25.548], [9.274, 3.787, 25.182], [5.561, 0.006, 21.39], [5.778, 5.257, 23.788], [3.898, 1.002, 21.909], [7.526, 6.376, 24.077], [4.018, 6.276, 21.837], [5.752, 7.06, 19.371], [2.28, 9.035, 25.17], [0.53, 6.37, 24.075], [5.534, 2.732, 16.185], [4.777, 8.925, 17.435], [2.286, 7.782, 23.585], [7.519, 2.494, 25.55], [4.034, 7.743, 25.543], [9.278, 5.26, 23.795], [2.084, 0.579, 20.997], [4.026, 1.124, 24.07], [9.421, 5.866, 21.023], [7.577, 6.489, 21.873], [5.295, 0.162, 19.477], [8.864, 3.991, 21.311], [0.535, 7.741, 25.542], [0.629, 6.407, 21.983], [2.278, 5.255, 23.785], [9.277, 9.039, 25.175], [2.028, 10.038, 19.154], [8.485, 6.839, 14.552], [0.528, 10.182, 25.601], [1.286, 5.544, 18.351], [0.561, 8.713, 19.113], [3.314, 5.291, 17.94], [2.274, 0.007, 23.781], [0.525, 1.122, 24.075], [2.276, 3.786, 25.178], [1.759, 7.137, 19.679], [5.779, 7.785, 23.585], [4.765, 6.387, 15.102], [2.655, 1.852, 19.628], [1.116, 9.186, 21.341], [4.975, 6.486, 17.314], [8.747, 4.246, 17.514], [8.541, 4.066, 15.136], [10.31, 5.289, 14.629], [9.628, 0.079, 19.88], [8.303, 7.278, 12.235], [3.546, 0.554, 17.86], [7.074, 7.814, 16.947], [0.822, 1.701, 11.867], [8.924, 1.929, 14.444], [8.698, 9.938, 14.892], [0.47, 3.061, 14.58], [6.794, 5.457, 14.601], [7.064, 1.646, 15.521], [1.384, 7.615, 17.357], [3.61, 3.717, 19.528], [2.912, 0.617, 14.462], [9.083, 9.29, 21.648], [4.67, 10.043, 13.563], [6.245, 9.972, 15.311], [9.777, 8.774, 12.677], [0.661, 4.056, 16.953], [9.716, 6.179, 16.709], [0.564, 0.369, 13.9], [4.669, 2.585, 17.951], [2.113, 1.764, 16.339], [8.685, 2.411, 19.054]]}, "structure_after_r2SCAN": {"cell_angstrom": [10.5, 10.5, 31.0], "elements": "O O O O O O Si O O O O Si O Si O O O O O O Si Si O O O Si O O Si Si O O Si O O O Si Si O O O Si O Si O Si O O O O O Si Si Si O O Si Si O Si O Si O Si O O O Si O O O Si O O O Hf O O O Hf Hf Hf O O O Hf Hf O O O O O O O O O O O Hf O O Hf O Hf O Hf O O Hf Hf O O Hf O O Hf Hf Hf O O O O O Hf Hf Hf O O O O O O Hf O O O Hf Hf O O Hf Hf O O O O O Y Y O Y O Y Y O Y Y O O Y O O Y Y Y O Y O O O O O O O", "tags": "100011010110110101000100011010111101001101001011100110001101101100100010121122221211212212122221111112212112212121122112222121111212211211122212111111111111111111111111111111", "positions_angstrom": [[0.126, 8.16, 14.888], [0.661, 9.747, 8.368], [6.392, 0.08, 6.104], [7.056, 6.276, 7.993], [9.099, 1.284, 12.116], [6.455, 4.443, 9.78], [3.548, 4.322, 8.615], [2.409, 9.254, 15.719], [1.014, 5.761, 5.746], [2.108, 8.052, 9.447], [3.881, 7.272, 12.656], [2.032, 4.522, 6.045], [6.416, 8.052, 13.255], [6.665, 9.168, 10.117], [0.21, 8.219, 6.25], [8.609, 1.954, 9.606], [8.786, 9.761, 7.093], [3.05, 5.656, 9.477], [6.623, 9.384, 8.518], [3.448, 2.837, 9.263], [7.683, 5.137, 8.924], [5.038, 8.448, 12.472], [4.848, 4.446, 7.646], [6.923, 8.059, 6.168], [3.56, 4.6, 5.393], [1.561, 6.523, 9.278], [7.006, 2.604, 11.632], [0.083, 6.417, 8.157], [1.796, 9.671, 9.516], [8.781, 2.547, 8.118], [7.645, 7.966, 10.371], [4.863, 3.235, 14.252], [3.464, 6.236, 13.82], [2.962, 4.781, 13.284], [0.452, 0.403, 5.99], [4.67, 3.696, 11.636], [10.4, 6.648, 6.547], [6.131, 1.59, 6.671], [2.83, 2.134, 12.842], [9.796, 5.188, 12.45], [1.228, 3.154, 5.596], [3.816, 3.407, 12.981], [7.602, 1.926, 7.23], [0.953, 1.858, 6.557], [0.767, 6.06, 10.592], [5.069, 4.354, 6.039], [8.769, 5.413, 10.16], [5.241, 8.818, 10.903], [0.247, 3.424, 10.688], [2.431, 1.623, 7.166], [10.278, 2.245, 7.611], [9.997, 9.302, 13.793], [7.95, 1.446, 10.98], [3.51, 1.493, 8.358], [5.62, 2.829, 5.719], [5.017, 1.381, 7.824], [10.189, 4.894, 10.904], [6.234, 4.002, 11.326], [8.871, 6.285, 6.061], [0.753, 2.335, 15.828], [1.304, 10.29, 10.908], [7.275, 6.494, 6.402], [6.74, 5.137, 12.352], [1.574, 7.916, 15.653], [2.263, 4.556, 7.657], [8.531, 4.134, 7.986], [7.111, 0.099, 10.795], [10.399, 9.663, 6.923], [6.222, 5.468, 5.647], [3.064, 0.186, 9.168], [2.15, 6.7, 14.699], [7.186, 9.444, 6.983], [4.567, 0.549, 15.645], [3.818, 9.689, 25.265], [4.072, 8.368, 21.092], [6.121, 8.549, 18.351], [9.054, 2.043, 23.263], [7.314, 7.249, 25.219], [7.32, 9.692, 25.268], [5.565, 3.29, 24.847], [5.549, 6.806, 21.055], [7.317, 0.632, 23.742], [7.15, 9.925, 17.295], [1.488, 3.986, 19.555], [3.815, 1.996, 25.214], [8.798, 7.549, 16.034], [3.82, 5.876, 23.741], [9.067, -0.488, 23.454], [6.308, 4.265, 16.625], [3.814, 4.44, 25.273], [0.185, 0.886, 21.523], [2.06, 2.036, 23.262], [0.32, 4.436, 25.277], [9.062, 7.29, 23.262], [5.569, -0.487, 23.45], [7.372, 0.472, 21.516], [9.897, 1.506, 16.355], [9.303, 7.383, 19.846], [8.912, 1.666, 20.769], [6.695, 8.523, 20.568], [9.73, 8.959, 17.276], [5.57, 8.542, 24.84], [5.563, 2.04, 23.259], [2.175, 7.122, 21.198], [7.315, 4.441, 25.277], [8.852, 0.283, 17.679], [9.593, 4.89, 18.862], [0.31, 1.994, 25.218], [9.064, 3.291, 24.852], [5.381, -0.446, 21.066], [5.569, 4.761, 23.457], [3.717, 0.531, 21.6], [7.317, 5.88, 23.747], [3.809, 5.809, 21.514], [5.604, 6.586, 19.082], [2.071, 8.538, 24.84], [0.321, 5.874, 23.745], [5.412, 2.387, 16.028], [4.572, 8.437, 17.226], [2.076, 7.285, 23.255], [7.31, 1.998, 25.22], [3.824, 7.247, 25.213], [9.068, 4.764, 23.465], [1.898, 0.155, 20.696], [3.817, 0.627, 23.74], [9.229, 5.42, 20.723], [7.355, 5.988, 21.556], [5.144, -0.276, 19.164], [8.679, 3.528, 20.987], [0.325, 7.244, 25.212], [0.436, 5.951, 21.667], [2.068, 4.758, 23.455], [9.068, 8.543, 24.845], [1.893, 9.61, 18.891], [8.441, 6.534, 14.349], [0.318, 9.685, 25.27], [1.122, 5.142, 18.089], [0.398, 8.321, 18.823], [3.141, 4.865, 17.717], [2.065, -0.49, 23.451], [0.316, 0.626, 23.744], [2.066, 3.29, 24.847], [1.555, 6.718, 19.392], [5.57, 7.289, 23.255], [4.692, 6.082, 14.868], [2.446, 1.446, 19.357], [0.898, 8.752, 21.023], [4.76, 6.082, 17.073], [8.556, 3.838, 17.265], [8.473, 3.776, 14.963], [10.264, 4.993, 14.505], [9.416, -0.318, 19.536], [8.287, 6.995, 12.077], [3.399, 0.158, 17.588], [6.924, 7.381, 16.667], [0.796, 1.647, 11.777], [8.831, 1.652, 14.27], [8.608, 9.698, 14.666], [0.386, 2.737, 14.27], [6.739, 5.174, 14.497], [7.051, 1.385, 15.517], [1.28, 7.261, 17.094], [3.431, 3.319, 19.332], [2.825, 0.3, 14.209], [8.902, 8.859, 21.307], [4.552, 9.717, 13.381], [6.2, 9.653, 15.053], [9.711, 8.535, 12.469], [0.575, 3.777, 16.578], [9.585, 5.866, 16.565], [0.496, 0.088, 13.759], [4.542, 2.206, 17.778], [2.108, 1.54, 16.047], [8.466, 1.99, 18.733]]}, "run_times": ["melt and quench of 2 cells with the learned potential PET-MAD, 64 runs (174 atoms): 2,222 to 5,512 s each on 4 vCPUs (AMD EPYC, Intel Xeon).", "r²SCAN relaxation, 128 runs (174 atoms): 111 to 937 s each on 16 vCPUs (AMD EPYC, Intel Xeon).", "HSE06 single point, 4 runs (174 atoms): 446 to 554 s each on 16 vCPUs (AMD EPYC)."]}